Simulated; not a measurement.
{"formula": "SrPd5Sb3", "space_group": "Cmcm", "property": "plasma frequency and Fermi velocity", "method": {"name": "r²SCAN", "program": "The DFT code and BoltzTraP2 26.3.1", "known_error": "In our tests on 28 metals, its plasma frequencies missed the measured ones by 13% in the median and were mostly too high, most of all in the magnets Fe and FeSn, at 1.7 and 2.6 times the measured."}, "notes": ["BoltzTraP2 interpolated the bands from 1776 irreducible k-points. The sums over the Fermi surface are at 300 K, without spin–orbit coupling. The plasma frequency is Drude's, unscreened. All electrons are taken to have one mean free path λ, which isn't calculated. Correlations that make electrons heavier are left out."], "structure": {"cell": {"a": 4.172, "b": 13.823, "c": 13.268}, "sites": [["Sr", "4c", 0, 0.1635, 0.25], ["Pd", "4a", 0, 0, 0], ["Pd", "8f", 0, 0.1937, 0.5695], ["Pd", "8f", 0, 0.4559, 0.1451], ["Sb", "4c", 0, 0.888, 0.25], ["Sb", "8f", 0, 0.378, 0.542]], "relaxed_in": "r²SCAN", "starting_structure": "a calculated one from the Alexandria database"}, "values": {"plasma_frequency_eV": 2.94, "rms_fermi_velocity_1e5_m_per_s": 4.22, "resistivity_times_mean_free_path_1e-16_ohm_m2": 26.2, "lowest_plasma_frequency_eV": 2.46, "highest_plasma_frequency_eV": 3.43, "resistivity_times_mean_free_path_along_best_axis_1e-16_ohm_m2": 21.1, "resistivity_times_mean_free_path_along_worst_axis_1e-16_ohm_m2": 35.9}, "ground_state": {"method": "r²SCAN", "program": "dft", "energy_above_hull_meV_per_atom": 17, "magnetic_order": "none"}, "notes_on_the_results": {"notes": ["The plasma frequency is 3.43 eV along a, 2.85 along c and 2.46 along b, with a root mean square of 2.94. On their own k-mesh, these sums have 0.39 states per eV and atom at the Fermi level.", "The resistivity times λ is 21.1 × 10⁻¹⁶ Ω m² along a, 25.5 along c and 35.9 along b, with a harmonic mean of 26.2."]}, "run_times": {"this_property": ["r²SCAN single point with band energies, 12 runs (18 atoms, 180 k-points): from 26 s (bands at 50 k-points) to 97 s (bands at 320 k-points) on 16 vCPUs, summing to 13 min.", "BoltzTraP2, band interpolation and Boltzmann transport, 5 runs (18 atoms): from 4 s (8 bands, 50 irreducible k-points) to 22 s (9 bands, 1,776 irreducible k-points) on 4 vCPUs (AMD EPYC), summing to 44 s.", "Together these used 3.5 vCPU-hours."]}}